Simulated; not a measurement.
{"formula": "Cu2MgGeTe4", "space_group": "I-42m", "property": "point defect", "of": {"defect": "Li on Mg's site"}, "method": {"name": "r²SCAN+rVV10 supercell at one k-point, searched from several starting structures in PBEsol, corrected for its size, and set against HSE06's band edges", "program": "VASP 6.6.1, with our DFT code for the band edges and the permittivity, and pydefect 0.10.1 for the correction", "known_error": "Twenty-four acceptors' levels were 0.26 eV from measured ones on average, and mostly too deep; formation energies were 0.5 eV off for Schottky and Frenkel pairs, nearly all in halides, and a like calculation of neutral oxygen vacancies was 0.8 eV off."}, "notes": ["Charges from +1 to −1 were calculated, in a supercell of 48 atoms whose images lie 11.4 Å apart. There, at one mean-value k-point, away from Γ, VASP relaxed eight defect structures with PBEsol, and then, with r²SCAN+rVV10, the best at each charge that the defect held. A relaxation stops, often at its first step in the second functional, once it is predicted to gain under 4 meV more in the first or 8 meV in the second, and that gain is counted. One that runs out of steps may have up to 50 meV left. The size correction (after Kumagai and Oba) uses a static permittivity of 11.1 to 12.3 by axis, from our DFT code's perturbation theory with r²SCAN. That functional gives this crystal a direct gap of only 0.43 eV, so the permittivity is a rough one, from a coarse k-mesh that avoids the points of high symmetry.", "Only the nearest neighbours are listed, so longer bonds may be left out.", "The remaining notes are on the crystal's structure and ground state.", "The ground state's two gaps alone don't show whether spin–orbit coupling has inverted the bands.", "r²SCAN+rVV10 puts Cu's and Ag's filled d levels too high, so such a compound's gap is typically 0.6 to 1.1 eV too narrow, and can close.", "With spin–orbit coupling a gap in r²SCAN+rVV10 is usually too narrow, unless the bands are inverted, so it needn't be nearer the real one than the gap without."], "caution": "Some of these results are doubtful; see the notes after them.", "values": {"host_band_gap_eV": 0.88, "stable_charges": [0, -1], "transition_levels": [{"charges": "0/-1", "above_valence_band_eV": 0.05, "below_conduction_band_eV": 0.83, "kind": "shallow acceptor"}], "formation_energy_with_fermi_level_at_valence_band_top_eV": {"0": 0.38, "-1": 0.42}, "formation_energy_with_fermi_level_in_mid_gap_eV": -0.02, "growth_for_these_energies": {"favours_the_defect": "most", "chemical_potentials_from_elements_at_0_K_eV": {"Li": -1.72, "Mg": -1.97}, "in_equilibrium_with": ["the phases into which the crystal would decompose, in its place", "solid MgTe from the Materials Project", "solid Li₂Te from the Materials Project", "solid MgTe₂ from the Materials Project"]}}, "structure": {"cell": {"a": 6.142, "c": 11.887}, "sites": [["Cu", "4d", 0, 0.5, 0.25], ["Mg", "2a", 0, 0, 0], ["Ge", "2b", 0, 0, 0.5], ["Te", "8i", 0.2379, 0.2379, 0.3636]], "relaxed_in": "r²SCAN+rVV10", "starting_structure": "a calculated one from the Alexandria database"}, "ground_state": {"method": "r²SCAN+rVV10", "program": "our DFT code", "energy_above_hull_meV_per_atom": 31, "magnetic_order": "none"}, "notes_on_the_results": {"notes": ["Aligned by the mean electrostatic potential, HSE06's valence-band top lies 0.41 eV below r²SCAN+rVV10's, and its conduction-band bottom 0.10 eV above r²SCAN+rVV10's, whose gap is 0.36 eV with the supercell's settings. These values leave out spin–orbit coupling, which narrows the ground state's gap by 0.15 eV. Unless it is said below, a deep level stays put while those edges move, so its depth changes by that edge's shift.", "The level (0/−1) is shallow: no deeper state of its hole was found by a search that began in PBEsol, and a hydrogen-like model with a calculated band mass of 0.45 free-electron masses binds it by roughly 0.046 eV.", "At a charge of −1, it has 4 Te at 2.73 Å, where Mg had 4 Te at 2.79 Å.", "These energies put the crystal 31 meV per atom above its competing phases of other formulas, so it is taken as level with them, which narrows the chemical potentials' range or fixes them.", "With the Fermi level less than 0.46 eV below the conduction-band bottom its energy is below zero, so it would form until it had pushed the Fermi level back."]}, "run_times": {"this_property": ["Our DFT code, r²SCAN single point, 2 runs (8 atoms): 12 s (75 k-points) and 17 s (200 k-points) on 4 vCPUs (Intel Xeon 6975P-C).", "Our DFT code, r²SCAN single point with band energies, 3 runs (8 atoms): from 18 s (75 k-points, bands at 4 k-points) to 72 s (5×5×5 k-mesh, bands at 70 k-points) on 4 vCPUs, summing to 1.9 min.", "Our DFT code, HSE06 single point with band energies (8 atoms, 75 k-points, bands at 2 k-points): 58 s on 16 vCPUs (AMD EPYC).", "Our DFT code, HSE06 single point (8 atoms, 75 k-points): 30 s on 16 vCPUs (AMD EPYC).", "Our DFT code, r²SCAN DFPT permittivity and Born charges with their ground state (8 atoms, 32 k-points): 7.1 min on 4 vCPUs (Intel Xeon 6975P-C).", "Our DFT code, r²SCAN DFPT Γ-point phonons with their ground state (8 atoms, 32 k-points): 16 min on 4 vCPUs (AMD EPYC 9R45).", "pydefect, finite-size charge corrections, 7 runs: 2 s each on 4 vCPUs (AMD EPYC), summing to 14 s.", "Its runs, timed or not, include those on the perfect crystal, and any on an element, but not those behind its hull of competing phases."]}}